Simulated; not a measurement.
{"series": "Capture at the levels of Au_Si–V_i in silicon", "what_changes": "the charge", "about": "These values are gathered from the members' own records, and the series may have further members that aren't given here. A pair of members is compared in the methods that have both. The methods disagree on it if two put it in opposite orders, each by more than any stated margin, and it's otherwise too close to tell if one is within that margin. Signs are counted likewise. A percentage is null where the mean size is within the margin. Agreement between methods doesn't show that they're right.", "quantities": [{"quantity": "the level above the valence band, in eV", "methods_and_checks": ["DFT, in supercells of 120 to 224 sites, with the screened hybrid HSE06, r²SCAN with 1/ε∞ of exact exchange (DD-r²SCAN), the middle-range hybrid HISS and plain r²SCAN. Each has its own band edges and its own curves, along the line between the two charges' minima. A small v is a vacancy. HSE06's levels passed their lab check, missing 55 measured ones, mostly in Si, Ge and GaN, by 0.13 eV on average (10% of the gap), while HISS's and r²SCAN's failed it. HSE06's differences within a host missed by 0.14 eV, nearly their own mean size, its only three in oxides were about 0.4 eV too shallow, and no gate oxide or silicon nitride was checked."], "members": [{"member": "(+2/+1)", "note": "Its own record has further notes. It's outside the gap in r²SCAN.", "HSE06": 0.09, "DD-r²SCAN": 0.06, "r²SCAN": -0.07}, {"member": "(+1/0)", "note": "Its own record has further notes.", "HSE06": 0.28, "DD-r²SCAN": 0.29, "HISS": 0.43}, {"member": "(0/-1)", "note": "Its own record has further notes.", "HSE06": 0.73, "DD-r²SCAN": 0.73, "HISS": 0.89, "r²SCAN": 0.59}]}, {"quantity": "the mean of the two charges' relaxation energies, in eV", "methods_and_checks": ["DFT, in supercells of 120 to 224 sites, with the screened hybrid HSE06, r²SCAN with 1/ε∞ of exact exchange (DD-r²SCAN), the middle-range hybrid HISS and plain r²SCAN. Each has its own band edges and its own curves, along the line between the two charges' minima. A small v is a vacancy. These missed their lab check: 20 in HSE06, mostly in GaN, were too large by 0.17 eV on average (53% of their mean), as an offset and not a factor, though changes within a host were good to 28%."], "members": [{"member": "(+2/+1)", "note": "Its own record has further notes.", "HSE06": 0.09, "DD-r²SCAN": 0.08, "HISS": 0.11, "r²SCAN": 0.06}, {"member": "(+1/0)", "note": "Its own record has further notes.", "HSE06": 0.08, "DD-r²SCAN": 0.06, "r²SCAN": 0.03}, {"member": "(0/-1)", "note": "Its own record has further notes.", "HSE06": 0.11, "DD-r²SCAN": 0.08, "HISS": 0.14, "r²SCAN": 0.06}]}, {"quantity": "the classical barrier to capturing a hole, in eV, where the level is in the gap and the curves give one under 2.5", "methods_and_checks": ["DFT, in supercells of 120 to 224 sites, with the screened hybrid HSE06, r²SCAN with 1/ε∞ of exact exchange (DD-r²SCAN), the middle-range hybrid HISS and plain r²SCAN. Each has its own band edges and its own curves, along the line between the two charges' minima. A small v is a vacancy. These missed their lab check: half of 16 in HSE06 were 0.12 to 2.3 eV where the measured activation energy is under 0.09, so a high one doesn't show that the real capture is slow."], "members": [{"member": "(+2/+1)", "note": "Its own record has further notes.", "HSE06": 0.0, "DD-r²SCAN": 0.0, "HISS": 0.01}, {"member": "(+1/0)", "note": "Its own record has further notes. HSE06's, DD-r²SCAN's, HISS's and r²SCAN's rest on an extended curve."}, {"member": "(0/-1)", "note": "Its own record has further notes. HSE06's is not found, as the level stops moving. HISS's rests on an extended curve."}]}]}